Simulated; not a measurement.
{"material": "Y in Cu", "family": "solutes and stacking faults in copper", "design": {"metal": "Cu", "solute": "Y"}, "subject": "A solute's effect on the intrinsic stacking fault of an fcc metal", "method": "The DFT code: r²SCAN with PAW at 420 eV and Gaussian smearing of 0.2 eV, extrapolated to none. Periodic stacks of six close-packed layers of four atoms, with and without an intrinsic fault, have their atoms relaxed in a fixed cell, on a mesh of 15×15×5 k-points, or 17×17×6 in Cu. A solute's volume comes from the stress in a cube of 108 atoms, which the learned potential PET-OMat relaxes first. It has 6×6×6 k-points, or 3×3×3 where a solute off centre leaves too little symmetry, which moved three solutes' volumes by 0.3 to 0.8 Å³. Solutes from Ti to Co, Nb to Ru and Ta to Os are given a starting spin. If PET-OMat finds that a rattle lowers any stack with the solute, all four start from its rattled minima. Those stacks, and the ones with spin in Ag or Au, have 11×11×4 k-points, or 13×13×5 in Cu. Those with Fe or Co have 9×9×3, which moved their unrelaxed slopes by under 0.2 mJ/m². They are also relaxed from four random fillings of that atom's d shell, and the lowest state counts.", "check_against_measurements": {"summary": "Six pure metals' faults were compared with the medians of electron microscopy's values (among them Cockayne 1971, Stobbs 1971, Jenkins 1972, Carter 1977, Mills 1989 and Balk 2001), and the ratio between two of them was about 30% off. Five solutes' slopes were 1.6 mJ/m² off for each at.%, against 2.7 for predicting no change: Sn in Ag (Ruff 1967), and in Cu, where ours were all steeper, Al (Carter 1977 and others), Mn (Phil. Mag. A 56, 161, 1987), Zn (Howie 1961) and Ge (J. Phys. Soc. Japan 18 Suppl. II, 118, 1963), the last two being single alloys of 8 to 10 at.% that we set against other studies' pure Cu. A sixth, Mg in Al (Kritzinger 1967), whose measured change is within its own error, was missed by 36. Those slopes took the pure metal as the zero. After tests in thicker stacks the third layer replaced it, and the same five are then 0.95 mJ/m² off, which is no fresh test. Differences between solutes were tested only within Cu, while nothing checks a solute in Au or the added volume.", "properties": {"slope of the stacking-fault energy": {"bar": "missed, with an error of 1.6 mJ/m² on five solutes in Cu and Ag, which is just at the bar and beats the 2.7 of predicting no change, though counting an imprecise measurement in Al would make both about 15, and the slope's zero has since been changed", "least_change_taken_as_resolved": "2.4 mJ/m² per at.%"}}}, "limits": "All is at 0 K. The solute takes the place of a metal atom and lies at random, so it doesn't gather at the fault, and whether it would dissolve or precipitate isn't tested. Each solute has six images of itself two bond lengths away in its layer, with their spins parallel. The third layer is the slope's zero, which leaves out whatever the solute does from afar, as by swelling the lattice. For six solutes in Cu, five of them picked since their third layer lay far from the pure metal's value, stacks of twelve layers gave slopes within 1.0 mJ/m² of these with their own farthest layer as the zero, and within 2.6 with the pure metal as the zero. All four slopes that were checked in Cu were 0.4 to 1.2 mJ/m² too negative, so the sign of a slope smaller than that is unsure. Lower states are sought only in the stacks with Fe or Co, from four other starts, which may miss one. Any other cell with spin starts from one state.", "values": [{"property": "volume that one dissolved atom adds", "value": 16.639, "unit": "Å³"}, {"property": "stacking-fault energy of the pure metal", "value": 51.074, "unit": "mJ/m²"}, {"property": "slope of the stacking-fault energy", "value": -4.246, "unit": "mJ/m² per at.%"}], "report": "Cu is fcc here, with a = 3.577 Å and a bulk modulus of 163 GPa.\nIn the grain, Y (in place of one Cu, 12 neighbours at 2.68 Å and the next at 3.56) changes the volume by +16.64 Å³, or +145% of one Cu atom's. The learned potential PET-OMat relaxed that cell, and r²SCAN relaxed it further.\nAt 0 K, the intrinsic stacking fault of pure Cu costs 51.1 mJ/m². With Y as a quarter of the first, second or third layer from the fault, it costs 3.1, 26.0 or 41.1. In so thin a stack the solute's images can shift all three alike, so the third is taken as the zero. A random solution has the first two's differences from it on both sides of the fault, so each at.% changes the fault's energy by -4.25 mJ/m².", "cells": [{"cell": "clean grain", "dft_version": "0.2.0", "k_mesh": [6, 6, 6], "energy_eV": -716173.368090774, "stress_GPa": [[-0.0239, 0.0, -0.0], [0.0, -0.0239, -0.0], [-0.0, -0.0, -0.0239]], "total_site_moment_bohr_magnetons": 0.0, "start_made_by": "the ideal lattice", "start_angstrom": {"symbols": ["Cu", "Cu", "Cu", "Cu", "Cu", "Cu", "Cu", "Cu", "Cu", "Cu", "Cu", "Cu", "Cu", "Cu", "Cu", "Cu", "Cu", "Cu", "Cu", "Cu", "Cu", "Cu", "Cu", "Cu", "Cu", "Cu", "Cu", "Cu", "Cu", "Cu", "Cu", "Cu", "Cu", "Cu", "Cu", "Cu", "Cu", "Cu", "Cu", "Cu", "Cu", "Cu", "Cu", "Cu", "Cu", "Cu", "Cu", "Cu", "Cu", "Cu", "Cu", "Cu", "Cu", "Cu", "Cu", "Cu", "Cu", "Cu", "Cu", "Cu", "Cu", "Cu", "Cu", "Cu", "Cu", "Cu", "Cu", "Cu", "Cu", "Cu", "Cu", "Cu", "Cu", "Cu", "Cu", "Cu", "Cu", "Cu", "Cu", "Cu", "Cu", "Cu", "Cu", "Cu", "Cu", "Cu", "Cu", "Cu", "Cu", "Cu", "Cu", "Cu", "Cu", "Cu", "Cu", "Cu", "Cu", "Cu", "Cu", "Cu", "Cu", "Cu", "Cu", "Cu", "Cu", "Cu", "Cu", "Cu"], "cell": [[10.7304, 0.0, 0.0], [0.0, 10.7304, 0.0], [0.0, 0.0, 10.7304]], "positions": [[0.0, 0.0, 0.0], [0.0, 1.7884, 1.7884], [1.7884, 0.0, 1.7884], [1.7884, 1.7884, 0.0], [0.0, 0.0, 3.5768], [0.0, 1.7884, 5.3652], [1.7884, 0.0, 5.3652], [1.7884, 1.7884, 3.5768], [0.0, 0.0, 7.1536], [0.0, 1.7884, 8.942], [1.7884, 0.0, 8.942], [1.7884, 1.7884, 7.1536], [0.0, 3.5768, 0.0], [0.0, 5.3652, 1.7884], [1.7884, 3.5768, 1.7884], [1.7884, 5.3652, 0.0], [0.0, 3.5768, 3.5768], [0.0, 5.3652, 5.3652], [1.7884, 3.5768, 5.3652], [1.7884, 5.3652, 3.5768], [0.0, 3.5768, 7.1536], [0.0, 5.3652, 8.942], [1.7884, 3.5768, 8.942], [1.7884, 5.3652, 7.1536], [0.0, 7.1536, 0.0], [0.0, 8.942, 1.7884], [1.7884, 7.1536, 1.7884], [1.7884, 8.942, 0.0], [0.0, 7.1536, 3.5768], [0.0, 8.942, 5.3652], [1.7884, 7.1536, 5.3652], [1.7884, 8.942, 3.5768], [0.0, 7.1536, 7.1536], [0.0, 8.942, 8.942], [1.7884, 7.1536, 8.942], [1.7884, 8.942, 7.1536], [3.5768, 0.0, 0.0], [3.5768, 1.7884, 1.7884], [5.3652, 0.0, 1.7884], [5.3652, 1.7884, 0.0], [3.5768, 0.0, 3.5768], [3.5768, 1.7884, 5.3652], [5.3652, 0.0, 5.3652], [5.3652, 1.7884, 3.5768], [3.5768, 0.0, 7.1536], [3.5768, 1.7884, 8.942], [5.3652, 0.0, 8.942], [5.3652, 1.7884, 7.1536], [3.5768, 3.5768, 0.0], [3.5768, 5.3652, 1.7884], [5.3652, 3.5768, 1.7884], [5.3652, 5.3652, 0.0], [3.5768, 3.5768, 3.5768], [3.5768, 5.3652, 5.3652], [5.3652, 3.5768, 5.3652], [5.3652, 5.3652, 3.5768], [3.5768, 3.5768, 7.1536], [3.5768, 5.3652, 8.942], [5.3652, 3.5768, 8.942], [5.3652, 5.3652, 7.1536], [3.5768, 7.1536, 0.0], [3.5768, 8.942, 1.7884], [5.3652, 7.1536, 1.7884], [5.3652, 8.942, 0.0], [3.5768, 7.1536, 3.5768], [3.5768, 8.942, 5.3652], [5.3652, 7.1536, 5.3652], [5.3652, 8.942, 3.5768], [3.5768, 7.1536, 7.1536], [3.5768, 8.942, 8.942], [5.3652, 7.1536, 8.942], [5.3652, 8.942, 7.1536], [7.1536, 0.0, 0.0], [7.1536, 1.7884, 1.7884], [8.942, 0.0, 1.7884], [8.942, 1.7884, 0.0], [7.1536, 0.0, 3.5768], [7.1536, 1.7884, 5.3652], [8.942, 0.0, 5.3652], [8.942, 1.7884, 3.5768], [7.1536, 0.0, 7.1536], [7.1536, 1.7884, 8.942], [8.942, 0.0, 8.942], [8.942, 1.7884, 7.1536], [7.1536, 3.5768, 0.0], [7.1536, 5.3652, 1.7884], [8.942, 3.5768, 1.7884], [8.942, 5.3652, 0.0], [7.1536, 3.5768, 3.5768], [7.1536, 5.3652, 5.3652], [8.942, 3.5768, 5.3652], [8.942, 5.3652, 3.5768], [7.1536, 3.5768, 7.1536], [7.1536, 5.3652, 8.942], [8.942, 3.5768, 8.942], [8.942, 5.3652, 7.1536], [7.1536, 7.1536, 0.0], [7.1536, 8.942, 1.7884], [8.942, 7.1536, 1.7884], [8.942, 8.942, 0.0], [7.1536, 7.1536, 3.5768], [7.1536, 8.942, 5.3652], [8.942, 7.1536, 5.3652], [8.942, 8.942, 3.5768], [7.1536, 7.1536, 7.1536], [7.1536, 8.942, 8.942], [8.942, 7.1536, 8.942], [8.942, 8.942, 7.1536]]}, "relaxed_by_dft_angstrom": {"symbols": ["Cu", "Cu", "Cu", "Cu", "Cu", "Cu", "Cu", "Cu", "Cu", "Cu", "Cu", "Cu", "Cu", "Cu", "Cu", "Cu", "Cu", "Cu", "Cu", "Cu", "Cu", "Cu", "Cu", "Cu", "Cu", "Cu", "Cu", "Cu", "Cu", "Cu", "Cu", "Cu", "Cu", "Cu", "Cu", "Cu", "Cu", "Cu", "Cu", "Cu", "Cu", "Cu", "Cu", "Cu", "Cu", "Cu", "Cu", "Cu", "Cu", "Cu", "Cu", "Cu", "Cu", "Cu", "Cu", "Cu", "Cu", "Cu", "Cu", "Cu", "Cu", "Cu", "Cu", "Cu", "Cu", "Cu", "Cu", "Cu", "Cu", "Cu", "Cu", "Cu", "Cu", "Cu", "Cu", "Cu", "Cu", "Cu", "Cu", "Cu", "Cu", "Cu", "Cu", "Cu", "Cu", "Cu", "Cu", "Cu", "Cu", "Cu", "Cu", "Cu", "Cu", "Cu", "Cu", "Cu", "Cu", "Cu", "Cu", "Cu", "Cu", "Cu", "Cu", "Cu", "Cu", "Cu", "Cu", "Cu"], "cell": [[10.7304, 0.0, 0.0], [0.0, 10.7304, 0.0], [0.0, 0.0, 10.7304]], "positions": [[-0.0, -0.0, -0.0], [-0.0, 1.7884, 1.7884], [1.7884, -0.0, 1.7884], [1.7884, 1.7884, -0.0], [-0.0, -0.0, 3.5768], [-0.0, 1.7884, 5.3652], [1.7884, -0.0, 5.3652], [1.7884, 1.7884, 3.5768], [-0.0, -0.0, 7.1536], [-0.0, 1.7884, 8.942], [1.7884, -0.0, 8.942], [1.7884, 1.7884, 7.1536], [-0.0, 3.5768, -0.0], [-0.0, 5.3652, 1.7884], [1.7884, 3.5768, 1.7884], [1.7884, 5.3652, -0.0], [-0.0, 3.5768, 3.5768], [-0.0, 5.3652, 5.3652], [1.7884, 3.5768, 5.3652], [1.7884, 5.3652, 3.5768], [-0.0, 3.5768, 7.1536], [-0.0, 5.3652, 8.942], [1.7884, 3.5768, 8.942], [1.7884, 5.3652, 7.1536], [-0.0, 7.1536, -0.0], [-0.0, 8.942, 1.7884], [1.7884, 7.1536, 1.7884], [1.7884, 8.942, -0.0], [-0.0, 7.1536, 3.5768], [-0.0, 8.942, 5.3652], [1.7884, 7.1536, 5.3652], [1.7884, 8.942, 3.5768], [-0.0, 7.1536, 7.1536], [-0.0, 8.942, 8.942], [1.7884, 7.1536, 8.942], [1.7884, 8.942, 7.1536], [3.5768, -0.0, -0.0], [3.5768, 1.7884, 1.7884], [5.3652, -0.0, 1.7884], [5.3652, 1.7884, -0.0], [3.5768, -0.0, 3.5768], [3.5768, 1.7884, 5.3652], [5.3652, -0.0, 5.3652], [5.3652, 1.7884, 3.5768], [3.5768, -0.0, 7.1536], [3.5768, 1.7884, 8.942], [5.3652, -0.0, 8.942], [5.3652, 1.7884, 7.1536], [3.5768, 3.5768, -0.0], [3.5768, 5.3652, 1.7884], [5.3652, 3.5768, 1.7884], [5.3652, 5.3652, -0.0], [3.5768, 3.5768, 3.5768], [3.5768, 5.3652, 5.3652], [5.3652, 3.5768, 5.3652], [5.3652, 5.3652, 3.5768], [3.5768, 3.5768, 7.1536], [3.5768, 5.3652, 8.942], [5.3652, 3.5768, 8.942], [5.3652, 5.3652, 7.1536], [3.5768, 7.1536, -0.0], [3.5768, 8.942, 1.7884], [5.3652, 7.1536, 1.7884], [5.3652, 8.942, -0.0], [3.5768, 7.1536, 3.5768], [3.5768, 8.942, 5.3652], [5.3652, 7.1536, 5.3652], [5.3652, 8.942, 3.5768], [3.5768, 7.1536, 7.1536], [3.5768, 8.942, 8.942], [5.3652, 7.1536, 8.942], [5.3652, 8.942, 7.1536], [7.1536, -0.0, -0.0], [7.1536, 1.7884, 1.7884], [8.942, -0.0, 1.7884], [8.942, 1.7884, -0.0], [7.1536, -0.0, 3.5768], [7.1536, 1.7884, 5.3652], [8.942, -0.0, 5.3652], [8.942, 1.7884, 3.5768], [7.1536, -0.0, 7.1536], [7.1536, 1.7884, 8.942], [8.942, -0.0, 8.942], [8.942, 1.7884, 7.1536], [7.1536, 3.5768, -0.0], [7.1536, 5.3652, 1.7884], [8.942, 3.5768, 1.7884], [8.942, 5.3652, -0.0], [7.1536, 3.5768, 3.5768], [7.1536, 5.3652, 5.3652], [8.942, 3.5768, 5.3652], [8.942, 5.3652, 3.5768], [7.1536, 3.5768, 7.1536], [7.1536, 5.3652, 8.942], [8.942, 3.5768, 8.942], [8.942, 5.3652, 7.1536], [7.1536, 7.1536, -0.0], [7.1536, 8.942, 1.7884], [8.942, 7.1536, 1.7884], [8.942, 8.942, -0.0], [7.1536, 7.1536, 3.5768], [7.1536, 8.942, 5.3652], [8.942, 7.1536, 5.3652], [8.942, 8.942, 3.5768], [7.1536, 7.1536, 7.1536], [7.1536, 8.942, 8.942], [8.942, 7.1536, 8.942], [8.942, 8.942, 7.1536]]}}, {"cell": "grain with one Y", "site": "in place of one Cu, 12 neighbours at 2.68 Å and the next at 3.56", "energy_from_the_grain_eV": 0.0, "k_mesh": [6, 6, 6], "energy_eV": -713400.9936697686, "stress_GPa": [[-2.2217, -0.0, 0.0], [-0.0, -2.2217, -0.0], [0.0, -0.0, -2.2217]], "total_site_moment_bohr_magnetons": 0.0, "start_made_by": "relaxation in the learned potential PET-OMat", "start_angstrom": {"symbols": ["Y", "Cu", "Cu", "Cu", "Cu", "Cu", "Cu", "Cu", "Cu", "Cu", "Cu", "Cu", "Cu", "Cu", "Cu", "Cu", "Cu", "Cu", "Cu", "Cu", "Cu", "Cu", "Cu", "Cu", "Cu", "Cu", "Cu", "Cu", "Cu", "Cu", "Cu", "Cu", "Cu", "Cu", "Cu", "Cu", "Cu", "Cu", "Cu", "Cu", "Cu", "Cu", "Cu", "Cu", "Cu", "Cu", "Cu", "Cu", "Cu", "Cu", "Cu", "Cu", "Cu", "Cu", "Cu", "Cu", "Cu", "Cu", "Cu", "Cu", "Cu", "Cu", "Cu", "Cu", "Cu", "Cu", "Cu", "Cu", "Cu", "Cu", "Cu", "Cu", "Cu", "Cu", "Cu", "Cu", "Cu", "Cu", "Cu", "Cu", "Cu", "Cu", "Cu", "Cu", "Cu", "Cu", "Cu", "Cu", "Cu", "Cu", "Cu", "Cu", "Cu", "Cu", "Cu", "Cu", "Cu", "Cu", "Cu", "Cu", "Cu", "Cu", "Cu", "Cu", "Cu", "Cu", "Cu", "Cu"], "cell": [[10.7304, 0.0, 0.0], [0.0, 10.7304, 0.0], [0.0, 0.0, 10.7304]], "positions": [[0.001142, 0.002503, 0.005775], [0.001142, 1.891452, 1.894724], [1.890091, 0.002503, 1.894724], [1.890091, 1.891452, 0.005775], [0.001142, 0.002503, 3.563277], [0.001142, 1.788466, 5.370975], [1.787104, 0.002503, 5.370975], [1.805649, 1.807011, 3.606865], [0.001142, 0.002503, 7.178673], [0.001142, 1.891452, 8.847226], [1.890091, 0.002503, 8.847226], [1.805649, 1.807011, 7.135085], [0.001142, 3.560005, 0.005775], [0.001142, 5.367703, 1.791738], [1.805649, 3.603594, 1.810282], [1.787104, 5.367703, 0.005775], [0.001142, 3.620953, 3.624224], [0.001142, 5.367703, 5.370975], [1.799982, 3.587345, 5.370975], [1.799982, 5.367703, 3.590617], [0.001142, 3.620953, 7.117726], [0.001142, 5.367703, 8.950212], [1.805649, 3.603594, 8.931668], [1.799982, 5.367703, 7.151333], [0.001142, 7.175401, 0.005775], [0.001142, 8.843954, 1.894724], [1.805649, 7.131813, 1.810282], [1.890091, 8.843954, 0.005775], [0.001142, 7.114454, 3.624224], [0.001142, 8.94694, 5.370975], [1.799982, 7.148062, 5.370975], [1.805649, 8.928396, 3.606865], [0.001142, 7.114454, 7.117726], [0.001142, 8.843954, 8.847226], [1.805649, 7.131813, 8.931668], [1.805649, 8.928396, 7.135085], [3.558643, 0.002503, 0.005775], [3.602232, 1.807011, 1.810282], [5.366342, 0.002503, 1.791738], [5.366342, 1.788466, 0.005775], [3.619591, 0.002503, 3.624224], [3.585983, 1.801343, 5.370975], [5.366342, 0.002503, 5.370975], [5.366342, 1.801343, 3.590617], [3.619591, 0.002503, 7.117726], [3.602232, 1.807011, 8.931668], [5.366342, 0.002503, 8.950212], [5.366342, 1.801343, 7.151333], [3.619591, 3.620953, 0.005775], [3.585983, 5.367703, 1.804615], [5.366342, 3.587345, 1.804615], [5.366342, 5.367703, 0.005775], [3.586172, 3.587534, 3.590806], [3.584993, 5.367703, 5.370975], [5.366342, 3.586355, 5.370975], [5.366342, 5.367703, 3.589627], [3.586172, 3.587534, 7.151144], [3.585983, 5.367703, 8.937335], [5.366342, 3.587345, 8.937335], [5.366342, 5.367703, 7.152323], [3.619591, 7.114454, 0.005775], [3.602232, 8.928396, 1.810282], [5.366342, 7.148062, 1.804615], [5.366342, 8.94694, 0.005775], [3.586172, 7.147873, 3.590806], [3.585983, 8.934063, 5.370975], [5.366342, 7.149052, 5.370975], [5.366342, 8.934063, 3.590617], [3.586172, 7.147873, 7.151144], [3.602232, 8.928396, 8.931668], [5.366342, 7.148062, 8.937335], [5.366342, 8.934063, 7.151333], [7.17404, 0.002503, 0.005775], [7.130451, 1.807011, 1.810282], [8.842592, 0.002503, 1.894724], [8.842592, 1.891452, 0.005775], [7.113092, 0.002503, 3.624224], [7.1467, 1.801343, 5.370975], [8.945579, 0.002503, 5.370975], [8.927034, 1.807011, 3.606865], [7.113092, 0.002503, 7.117726], [7.130451, 1.807011, 8.931668], [8.842592, 0.002503, 8.847226], [8.927034, 1.807011, 7.135085], [7.113092, 3.620953, 0.005775], [7.1467, 5.367703, 1.804615], [8.927034, 3.603594, 1.810282], [8.945579, 5.367703, 0.005775], [7.146511, 3.587534, 3.590806], [7.14769, 5.367703, 5.370975], [8.932701, 3.587345, 5.370975], [8.932701, 5.367703, 3.590617], [7.146511, 3.587534, 7.151144], [7.1467, 5.367703, 8.937335], [8.927034, 3.603594, 8.931668], [8.932701, 5.367703, 7.151333], [7.113092, 7.114454, 0.005775], [7.130451, 8.928396, 1.810282], [8.927034, 7.131813, 1.810282], [8.842592, 8.843954, 0.005775], [7.146511, 7.147873, 3.590806], [7.1467, 8.934063, 5.370975], [8.932701, 7.148062, 5.370975], [8.927034, 8.928396, 3.606865], [7.146511, 7.147873, 7.151144], [7.130451, 8.928396, 8.931668], [8.927034, 7.131813, 8.931668], [8.927034, 8.928396, 7.135085]]}, "relaxed_by_dft_angstrom": {"symbols": ["Y", "Cu", "Cu", "Cu", "Cu", "Cu", "Cu", "Cu", "Cu", "Cu", "Cu", "Cu", "Cu", "Cu", "Cu", "Cu", "Cu", "Cu", "Cu", "Cu", "Cu", "Cu", "Cu", "Cu", "Cu", "Cu", "Cu", "Cu", "Cu", "Cu", "Cu", "Cu", "Cu", "Cu", "Cu", "Cu", "Cu", "Cu", "Cu", "Cu", "Cu", "Cu", "Cu", "Cu", "Cu", "Cu", "Cu", "Cu", "Cu", "Cu", "Cu", "Cu", "Cu", "Cu", "Cu", "Cu", "Cu", "Cu", "Cu", "Cu", "Cu", "Cu", "Cu", "Cu", "Cu", "Cu", "Cu", "Cu", "Cu", "Cu", "Cu", "Cu", "Cu", "Cu", "Cu", "Cu", "Cu", "Cu", "Cu", "Cu", "Cu", "Cu", "Cu", "Cu", "Cu", "Cu", "Cu", "Cu", "Cu", "Cu", "Cu", "Cu", "Cu", "Cu", "Cu", "Cu", "Cu", "Cu", "Cu", "Cu", "Cu", "Cu", "Cu", "Cu", "Cu", "Cu", "Cu", "Cu"], "cell": [[10.7304, 0.0, 0.0], [0.0, 10.7304, 0.0], [0.0, 0.0, 10.7304]], "positions": [[0.001142, 0.002503, 0.005775], [0.001142, 1.898908, 1.902179], [1.897546, 0.002503, 1.902179], [1.897546, 1.898908, 0.005775], [0.001142, 0.002503, 3.562582], [0.001142, 1.787905, 5.370975], [1.786543, 0.002503, 5.370975], [1.806973, 1.808334, 3.608641], [0.001142, 0.002503, 7.179368], [0.001142, 1.898908, 8.839771], [1.897546, 0.002503, 8.839771], [1.806973, 1.808334, 7.133309], [0.001142, 3.55931, 0.005775], [0.001142, 5.367703, 1.791176], [1.806973, 3.605369, 1.811606], [1.786543, 5.367703, 0.005775], [0.001142, 3.622796, 3.626067], [0.001142, 5.367703, 5.370975], [1.800551, 3.588613, 5.370975], [1.800551, 5.367703, 3.591885], [0.001142, 3.622796, 7.115883], [0.001142, 5.367703, 8.950774], [1.806973, 3.605369, 8.930344], [1.800551, 5.367703, 7.150065], [0.001142, 7.176096, 0.005775], [0.001142, 8.836499, 1.902179], [1.806973, 7.130038, 1.811606], [1.897546, 8.836499, 0.005775], [0.001142, 7.112611, 3.626067], [0.001142, 8.947502, 5.370975], [1.800551, 7.146794, 5.370975], [1.806973, 8.927072, 3.608641], [0.001142, 7.112611, 7.115883], [0.001142, 8.836499, 8.839771], [1.806973, 7.130038, 8.930344], [1.806973, 8.927072, 7.133309], [3.557949, 0.002503, 0.005775], [3.604007, 1.808334, 1.811606], [5.366342, 0.002503, 1.791176], [5.366342, 1.787905, 0.005775], [3.621434, 0.002503, 3.626067], [3.587251, 1.801913, 5.370975], [5.366342, 0.002503, 5.370975], [5.366342, 1.801913, 3.591885], [3.621434, 0.002503, 7.115883], [3.604007, 1.808334, 8.930344], [5.366342, 0.002503, 8.950774], [5.366342, 1.801913, 7.150065], [3.621434, 3.622796, 0.005775], [3.587251, 5.367703, 1.805184], [5.366342, 3.588613, 1.805184], [5.366342, 5.367703, 0.005775], [3.586791, 3.588153, 3.591424], [3.585866, 5.367703, 5.370975], [5.366342, 3.587227, 5.370975], [5.366342, 5.367703, 3.590499], [3.586791, 3.588153, 7.150526], [3.587251, 5.367703, 8.936766], [5.366342, 3.588613, 8.936766], [5.366342, 5.367703, 7.151451], [3.621434, 7.112611, 0.005775], [3.604007, 8.927072, 1.811606], [5.366342, 7.146794, 1.805184], [5.366342, 8.947502, 0.005775], [3.586791, 7.147254, 3.591424], [3.587251, 8.933494, 5.370975], [5.366342, 7.148179, 5.370975], [5.366342, 8.933494, 3.591885], [3.586791, 7.147254, 7.150526], [3.604007, 8.927072, 8.930344], [5.366342, 7.146794, 8.936766], [5.366342, 8.933494, 7.150065], [7.174735, 0.002503, 0.005775], [7.128676, 1.808334, 1.811606], [8.835137, 0.002503, 1.902179], [8.835137, 1.898908, 0.005775], [7.111249, 0.002503, 3.626067], [7.145432, 1.801913, 5.370975], [8.94614, 0.002503, 5.370975], [8.925711, 1.808334, 3.608641], [7.111249, 0.002503, 7.115883], [7.128676, 1.808334, 8.930344], [8.835137, 0.002503, 8.839771], [8.925711, 1.808334, 7.133309], [7.111249, 3.622796, 0.005775], [7.145432, 5.367703, 1.805184], [8.925711, 3.605369, 1.811606], [8.94614, 5.367703, 0.005775], [7.145892, 3.588153, 3.591424], [7.146817, 5.367703, 5.370975], [8.932132, 3.588613, 5.370975], [8.932132, 5.367703, 3.591885], [7.145892, 3.588153, 7.150526], [7.145432, 5.367703, 8.936766], [8.925711, 3.605369, 8.930344], [8.932132, 5.367703, 7.150065], [7.111249, 7.112611, 0.005775], [7.128676, 8.927072, 1.811606], [8.925711, 7.130038, 1.811606], [8.835137, 8.836499, 0.005775], [7.145892, 7.147254, 3.591424], [7.145432, 8.933494, 5.370975], [8.932132, 7.146794, 5.370975], [8.925711, 8.927072, 3.608641], [7.145892, 7.147254, 7.150526], [7.128676, 8.927072, 8.930344], [8.925711, 7.130038, 8.930344], [8.925711, 8.927072, 7.133309]]}}, {"cell": "close-packed stack, pure, with no fault", "dft_version": "0.2.0", "k_mesh": [17, 17, 6], "energy_eV": -159149.63501118048, "stress_GPa": [[0.0188, -0.0, 0.0], [-0.0, 0.0188, -0.0], [0.0, -0.0, -0.026]], "total_site_moment_bohr_magnetons": 0.0, "start_made_by": "the ideal lattice", "start_angstrom": {"symbols": ["Cu", "Cu", "Cu", "Cu", "Cu", "Cu", "Cu", "Cu", "Cu", "Cu", "Cu", "Cu", "Cu", "Cu", "Cu", "Cu", "Cu", "Cu", "Cu", "Cu", "Cu", "Cu", "Cu", "Cu"], "cell": [[5.058642, -0.0, 0.0], [2.529321, 4.380912, 0.0], [0.0, -0.0, 12.391091]], "positions": [[0.0, 0.0, 0.0], [1.26466, 2.190456, 0.0], [2.529321, -0.0, 0.0], [3.793981, 2.190456, 0.0], [1.26466, 0.730152, 2.065182], [2.529321, 2.920608, 2.065182], [3.793981, 0.730152, 2.065182], [5.058642, 2.920608, 2.065182], [2.529321, 1.460304, 4.130364], [3.793981, 3.65076, 4.130364], [5.058642, 1.460304, 4.130364], [6.323302, 3.65076, 4.130364], [3.793981, 2.190456, 6.195546], [2.529321, -0.0, 6.195546], [1.26466, 2.190456, 6.195546], [0.0, -0.0, 6.195546], [5.058642, 2.920608, 8.260728], [3.793981, 0.730152, 8.260728], [2.529321, 2.920608, 8.260728], [1.26466, 0.730152, 8.260728], [6.323302, 3.65076, 10.32591], [5.058642, 1.460304, 10.32591], [3.793981, 3.65076, 10.32591], [2.529321, 1.460304, 10.32591]]}, "relaxed_by_dft_angstrom": {"symbols": ["Cu", "Cu", "Cu", "Cu", "Cu", "Cu", "Cu", "Cu", "Cu", "Cu", "Cu", "Cu", "Cu", "Cu", "Cu", "Cu", "Cu", "Cu", "Cu", "Cu", "Cu", "Cu", "Cu", "Cu"], "cell": [[5.058642, 0.0, 0.0], [2.529321, 4.380912, 0.0], [0.0, 0.0, 12.391091]], "positions": [[-0.0, -0.0, 0.0], [1.26466, 2.190456, 0.0], [2.529321, -0.0, 0.0], [3.793981, 2.190456, 0.0], [1.26466, 0.730152, 2.065182], [2.529321, 2.920608, 2.065182], [3.793981, 0.730152, 2.065182], [5.058642, 2.920608, 2.065182], [2.529321, 1.460304, 4.130364], [3.793981, 3.65076, 4.130364], [5.058642, 1.460304, 4.130364], [6.323302, 3.65076, 4.130364], [3.793981, 2.190456, 6.195546], [2.529321, -0.0, 6.195546], [1.26466, 2.190456, 6.195546], [-0.0, -0.0, 6.195546], [5.058642, 2.920608, 8.260728], [3.793981, 0.730152, 8.260728], [2.529321, 2.920608, 8.260728], [1.26466, 0.730152, 8.260728], [6.323302, 3.65076, 10.32591], [5.058642, 1.460304, 10.32591], [3.793981, 3.65076, 10.32591], [2.529321, 1.460304, 10.32591]]}}, {"cell": "close-packed stack, pure, with a fault", "dft_version": "0.2.0", "k_mesh": [17, 17, 6], "energy_eV": -159149.56436518327, "stress_GPa": [[0.0863, -0.001, 0.0045], [-0.001, 0.0851, -0.0026], [0.0045, -0.0026, -0.3107]], "total_site_moment_bohr_magnetons": 0.0, "start_made_by": "the ideal lattice", "start_angstrom": {"symbols": ["Cu", "Cu", "Cu", "Cu", "Cu", "Cu", "Cu", "Cu", "Cu", "Cu", "Cu", "Cu", "Cu", "Cu", "Cu", "Cu", "Cu", "Cu", "Cu", "Cu", "Cu", "Cu", "Cu", "Cu"], "cell": [[5.058642, -0.0, 0.0], [2.529321, 4.380912, 0.0], [-1.26466, 0.730152, 12.391091]], "positions": [[0.0, 0.0, 0.0], [1.26466, 2.190456, 0.0], [2.529321, -0.0, 0.0], [3.793981, 2.190456, 0.0], [1.26466, 0.730152, 2.065182], [2.529321, 2.920608, 2.065182], [3.793981, 0.730152, 2.065182], [5.058642, 2.920608, 2.065182], [2.529321, 1.460304, 4.130364], [3.793981, 3.65076, 4.130364], [5.058642, 1.460304, 4.130364], [6.323302, 3.65076, 4.130364], [3.793981, 2.190456, 6.195546], [5.058642, 4.380912, 6.195546], [1.26466, 2.190456, 6.195546], [2.529321, 4.380912, 6.195546], [5.058642, 2.920608, 8.260728], [3.793981, 0.730152, 8.260728], [2.529321, 2.920608, 8.260728], [1.26466, 0.730152, 8.260728], [1.26466, 3.65076, 10.32591], [0.0, 1.460304, 10.32591], [3.793981, 3.65076, 10.32591], [2.529321, 1.460304, 10.32591]]}, "relaxed_by_dft_angstrom": {"symbols": ["Cu", "Cu", "Cu", "Cu", "Cu", "Cu", "Cu", "Cu", "Cu", "Cu", "Cu", "Cu", "Cu", "Cu", "Cu", "Cu", "Cu", "Cu", "Cu", "Cu", "Cu", "Cu", "Cu", "Cu"], "cell": [[5.058642, 0.0, 0.0], [2.529321, 4.380912, 0.0], [-1.26466, 0.730152, 12.391091]], "positions": [[2.9e-05, -1.7e-05, 0.003569], [1.264689, 2.190439, 0.003569], [2.52935, -1.7e-05, 0.003569], [3.79401, 2.190439, 0.003569], [1.264682, 0.730139, 2.069665], [2.529342, 2.920595, 2.069665], [3.794003, 0.730139, 2.069665], [5.058663, 2.920595, 2.069665], [2.52933, 1.460299, 4.131481], [3.793991, 3.650755, 4.131481], [5.058651, 1.460299, 4.131481], [6.323312, 3.650755, 4.131481], [3.793972, 2.190461, 6.194429], [5.058632, 4.380917, 6.194429], [1.264651, 2.190461, 6.194429], [2.529311, 4.380917, 6.194429], [5.05862, 2.920621, 8.256245], [3.79396, 0.730165, 8.256245], [2.529299, 2.920621, 8.256245], [1.264639, 0.730165, 8.256245], [1.264631, 3.650777, 10.322341], [-2.9e-05, 1.460321, 10.322341], [3.793952, 3.650777, 10.322341], [2.529292, 1.460321, 10.322341]]}}, {"cell": "close-packed stack, one Y, with no fault", "k_mesh": [17, 17, 6], "energy_eV": -156376.83466279026, "stress_GPa": [[-0.1242, 0.0, 0.0], [0.0, -0.1242, 0.0], [0.0, 0.0, 0.1618]], "total_site_moment_bohr_magnetons": 0.0, "start_made_by": "the ideal lattice", "start_angstrom": {"symbols": ["Y", "Cu", "Cu", "Cu", "Cu", "Cu", "Cu", "Cu", "Cu", "Cu", "Cu", "Cu", "Cu", "Cu", "Cu", "Cu", "Cu", "Cu", "Cu", "Cu", "Cu", "Cu", "Cu", "Cu"], "cell": [[5.159051, 0.0, 0.0], [2.579526, 4.467869, 0.0], [0.0, 0.0, 12.637043]], "positions": [[0.0, 0.0, 0.0], [1.289763, 2.233935, 0.0], [2.579526, 0.0, 0.0], [3.869288, 2.233935, 0.0], [1.289763, 0.744645, 2.106174], [2.579526, 2.97858, 2.106174], [3.869288, 0.744645, 2.106174], [5.159051, 2.97858, 2.106174], [2.579526, 1.48929, 4.212348], [3.869288, 3.723224, 4.212348], [5.159051, 1.48929, 4.212348], [6.448814, 3.723224, 4.212348], [3.869288, 2.233935, 6.318521], [2.579526, 0.0, 6.318521], [1.289763, 2.233935, 6.318521], [-0.0, 0.0, 6.318521], [5.159051, 2.97858, 8.424695], [3.869288, 0.744645, 8.424695], [2.579526, 2.97858, 8.424695], [1.289763, 0.744645, 8.424695], [6.448814, 3.723224, 10.530869], [5.159051, 1.48929, 10.530869], [3.869288, 3.723224, 10.530869], [2.579526, 1.48929, 10.530869]]}, "relaxed_by_dft_angstrom": {"symbols": ["Y", "Cu", "Cu", "Cu", "Cu", "Cu", "Cu", "Cu", "Cu", "Cu", "Cu", "Cu", "Cu", "Cu", "Cu", "Cu", "Cu", "Cu", "Cu", "Cu", "Cu", "Cu", "Cu", "Cu"], "cell": [[5.159051, 0.0, 0.0], [2.579526, 4.467869, 0.0], [0.0, 0.0, 12.637043]], "positions": [[-0.0, 0.0, -0.0], [1.289763, 2.233935, -0.0], [2.579525, 0.0, -0.0], [3.869288, 2.233935, -0.0], [1.331596, 0.768798, 2.277648], [2.579526, 2.930274, 2.277648], [3.827455, 0.768798, 2.277648], [5.159051, 2.97858, 2.087359], [2.579526, 1.48929, 4.335973], [3.881742, 3.716034, 4.25987], [5.159051, 1.50367, 4.25987], [6.43636, 3.716034, 4.25987], [3.869288, 2.233935, 6.318521], [2.579525, 0.0, 6.318521], [1.289763, 2.233935, 6.318521], [-0.0, 0.0, 6.318521], [5.159051, 2.97858, 8.30107], [3.856835, 0.751835, 8.377173], [2.579526, 2.964199, 8.377173], [1.302216, 0.751835, 8.377173], [6.406981, 3.699072, 10.359395], [5.159051, 1.537595, 10.359395], [3.911122, 3.699072, 10.359395], [2.579526, 1.48929, 10.549683]]}}, {"cell": "close-packed stack, one Y in layer 1 from a fault", "k_mesh": [17, 17, 6], "energy_eV": -156376.8301437034, "stress_GPa": [[-0.2227, 0.0327, 0.0222], [0.0327, -0.1849, -0.0128], [0.0222, -0.0128, 0.2614]], "total_site_moment_bohr_magnetons": 0.0, "start_made_by": "the ideal lattice", "start_angstrom": {"symbols": ["Y", "Cu", "Cu", "Cu", "Cu", "Cu", "Cu", "Cu", "Cu", "Cu", "Cu", "Cu", "Cu", "Cu", "Cu", "Cu", "Cu", "Cu", "Cu", "Cu", "Cu", "Cu", "Cu", "Cu"], "cell": [[5.159051, 0.0, 0.0], [2.579526, 4.467869, 0.0], [-1.289763, 0.744645, 12.637043]], "positions": [[0.0, 0.0, 0.0], [1.289763, 2.233935, 0.0], [2.579526, 0.0, 0.0], [3.869288, 2.233935, 0.0], [1.289763, 0.744645, 2.106174], [2.579526, 2.97858, 2.106174], [3.869288, 0.744645, 2.106174], [5.159051, 2.97858, 2.106174], [2.579526, 1.48929, 4.212348], [3.869288, 3.723224, 4.212348], [5.159051, 1.48929, 4.212348], [6.448814, 3.723224, 4.212348], [3.869288, 2.233935, 6.318521], [5.159051, 4.467869, 6.318521], [1.289763, 2.233935, 6.318521], [2.579526, 4.467869, 6.318521], [5.159051, 2.97858, 8.424695], [3.869288, 0.744645, 8.424695], [2.579526, 2.97858, 8.424695], [1.289763, 0.744645, 8.424695], [1.289763, 3.723224, 10.530869], [0.0, 1.48929, 10.530869], [3.869288, 3.723224, 10.530869], [2.579526, 1.48929, 10.530869]]}, "relaxed_by_dft_angstrom": {"symbols": ["Y", "Cu", "Cu", "Cu", "Cu", "Cu", "Cu", "Cu", "Cu", "Cu", "Cu", "Cu", "Cu", "Cu", "Cu", "Cu", "Cu", "Cu", "Cu", "Cu", "Cu", "Cu", "Cu", "Cu"], "cell": [[5.159051, 0.0, 0.0], [2.579526, 4.467869, 0.0], [-1.289763, 0.744645, 12.637043]], "positions": [[-0.00746, 0.004307, -0.008275], [1.31349, 2.220236, -0.00357], [2.574181, 0.026085, 0.013563], [3.844026, 2.22552, 0.013563], [1.338431, 0.765653, 2.275652], [2.585667, 2.925927, 2.275652], [3.832608, 0.765822, 2.287906], [5.165815, 2.974675, 2.07633], [2.578712, 1.489759, 4.348502], [3.885776, 3.713706, 4.256793], [5.165667, 1.505261, 4.255057], [6.43829, 3.709509, 4.255057], [3.880336, 2.235964, 6.320402], [5.162818, 4.457287, 6.320402], [1.280438, 2.239318, 6.333139], [2.576039, 4.469882, 6.298945], [5.138529, 2.990428, 8.359792], [3.865892, 0.746606, 8.371354], [2.594538, 2.99011, 8.344892], [1.287283, 0.725878, 8.344892], [1.28956, 3.674712, 10.358615], [0.041912, 1.513721, 10.358615], [3.866247, 3.724981, 10.551738], [2.52792, 1.519084, 10.361413]]}}, {"cell": "close-packed stack, one Y in layer 2 from a fault", "k_mesh": [17, 17, 6], "energy_eV": -156376.79721356145, "stress_GPa": [[-0.2116, 0.0482, 0.0515], [0.0482, -0.156, -0.0297], [0.0515, -0.0297, 0.2538]], "total_site_moment_bohr_magnetons": 0.0, "start_made_by": "the ideal lattice", "start_angstrom": {"symbols": ["Cu", "Cu", "Cu", "Cu", "Y", "Cu", "Cu", "Cu", "Cu", "Cu", "Cu", "Cu", "Cu", "Cu", "Cu", "Cu", "Cu", "Cu", "Cu", "Cu", "Cu", "Cu", "Cu", "Cu"], "cell": [[5.159051, 0.0, 0.0], [2.579526, 4.467869, 0.0], [-1.289763, 0.744645, 12.637043]], "positions": [[0.0, 0.0, 0.0], [1.289763, 2.233935, 0.0], [2.579526, 0.0, 0.0], [3.869288, 2.233935, 0.0], [1.289763, 0.744645, 2.106174], [2.579526, 2.97858, 2.106174], [3.869288, 0.744645, 2.106174], [5.159051, 2.97858, 2.106174], [2.579526, 1.48929, 4.212348], [3.869288, 3.723224, 4.212348], [5.159051, 1.48929, 4.212348], [6.448814, 3.723224, 4.212348], [3.869288, 2.233935, 6.318521], [5.159051, 4.467869, 6.318521], [1.289763, 2.233935, 6.318521], [2.579526, 4.467869, 6.318521], [5.159051, 2.97858, 8.424695], [3.869288, 0.744645, 8.424695], [2.579526, 2.97858, 8.424695], [1.289763, 0.744645, 8.424695], [1.289763, 3.723224, 10.530869], [0.0, 1.48929, 10.530869], [3.869288, 3.723224, 10.530869], [2.579526, 1.48929, 10.530869]]}, "relaxed_by_dft_angstrom": {"symbols": ["Cu", "Cu", "Cu", "Cu", "Y", "Cu", "Cu", "Cu", "Cu", "Cu", "Cu", "Cu", "Cu", "Cu", "Cu", "Cu", "Cu", "Cu", "Cu", "Cu", "Cu", "Cu", "Cu", "Cu"], "cell": [[5.159051, 0.0, 0.0], [2.579526, 4.467869, 0.0], [-1.289763, 0.744645, 12.637043]], "positions": [[-0.050152, -0.022292, -0.159699], [1.283993, 2.288514, -0.159699], [2.619999, -0.023367, -0.168825], [3.867033, 2.235237, 0.009231], [1.292499, 0.743065, 2.099583], [2.580715, 2.977893, 2.114009], [3.871265, 0.746182, 2.112644], [5.158708, 2.976099, 2.112644], [2.625237, 1.510493, 4.380821], [3.873782, 3.673035, 4.380821], [5.120129, 1.511762, 4.382085], [6.449601, 3.72277, 4.198126], [3.87094, 2.232981, 6.445967], [5.170979, 4.460983, 6.372062], [1.291315, 2.247779, 6.358433], [2.568313, 4.459603, 6.358433], [5.168519, 2.97876, 8.429066], [3.873866, 0.736355, 8.429066], [2.569728, 2.984236, 8.415276], [1.28472, 0.747556, 8.410467], [1.306232, 3.713716, 10.465571], [-0.002409, 1.490681, 10.482661], [3.852517, 3.713932, 10.450842], [2.579187, 1.508461, 10.450842]]}}, {"cell": "close-packed stack, one Y in layer 3 from a fault", "k_mesh": [17, 17, 6], "energy_eV": -156376.7755040659, "stress_GPa": [[-0.1601, 0.0375, 0.0362], [0.0375, -0.1167, -0.0209], [0.0362, -0.0209, 0.1221]], "total_site_moment_bohr_magnetons": 0.0, "start_made_by": "the ideal lattice", "start_angstrom": {"symbols": ["Cu", "Cu", "Cu", "Cu", "Cu", "Cu", "Cu", "Cu", "Y", "Cu", "Cu", "Cu", "Cu", "Cu", "Cu", "Cu", "Cu", "Cu", "Cu", "Cu", "Cu", "Cu", "Cu", "Cu"], "cell": [[5.159051, 0.0, 0.0], [2.579526, 4.467869, 0.0], [-1.289763, 0.744645, 12.637043]], "positions": [[0.0, 0.0, 0.0], [1.289763, 2.233935, 0.0], [2.579526, 0.0, 0.0], [3.869288, 2.233935, 0.0], [1.289763, 0.744645, 2.106174], [2.579526, 2.97858, 2.106174], [3.869288, 0.744645, 2.106174], [5.159051, 2.97858, 2.106174], [2.579526, 1.48929, 4.212348], [3.869288, 3.723224, 4.212348], [5.159051, 1.48929, 4.212348], [6.448814, 3.723224, 4.212348], [3.869288, 2.233935, 6.318521], [5.159051, 4.467869, 6.318521], [1.289763, 2.233935, 6.318521], [2.579526, 4.467869, 6.318521], [5.159051, 2.97858, 8.424695], [3.869288, 0.744645, 8.424695], [2.579526, 2.97858, 8.424695], [1.289763, 0.744645, 8.424695], [1.289763, 3.723224, 10.530869], [0.0, 1.48929, 10.530869], [3.869288, 3.723224, 10.530869], [2.579526, 1.48929, 10.530869]]}, "relaxed_by_dft_angstrom": {"symbols": ["Cu", "Cu", "Cu", "Cu", "Cu", "Cu", "Cu", "Cu", "Y", "Cu", "Cu", "Cu", "Cu", "Cu", "Cu", "Cu", "Cu", "Cu", "Cu", "Cu", "Cu", "Cu", "Cu", "Cu"], "cell": [[5.159051, 0.0, 0.0], [2.579526, 4.467869, 0.0], [-1.289763, 0.744645, 12.637043]], "positions": [[-0.002607, 0.001505, -0.126491], [1.27981, 2.239681, -0.045576], [2.578964, -0.011274, -0.038104], [3.878772, 2.240058, -0.038104], [1.242983, 0.721755, 1.942807], [2.575959, 3.030537, 1.942807], [3.909803, 0.721254, 1.940185], [5.158548, 2.97887, 2.126333], [2.577642, 1.490377, 4.212549], [3.868704, 3.723562, 4.211775], [5.157491, 1.489582, 4.213876], [6.447781, 3.724429, 4.213876], [3.915323, 2.256319, 6.48511], [5.162683, 4.41681, 6.48511], [1.248898, 2.257528, 6.489704], [2.580257, 4.467447, 6.300959], [5.157029, 2.979747, 8.549889], [3.88141, 0.737647, 8.471489], [2.582723, 2.993271, 8.461882], [1.278638, 0.73453, 8.461882], [1.300829, 3.714979, 10.527852], [0.012673, 1.483829, 10.527852], [3.86181, 3.727542, 10.540191], [2.570592, 1.494448, 10.512573]]}}], "run_times": ["r²SCAN equation of state in the DFT code (1 atoms): 16 s on 16 vCPUs (Intel Xeon).", "vibrations with the learned potential PET-OMat (108 atoms): 66 s on 16 vCPUs (Intel Xeon).", "search for sites, and vibrations, with the learned potential PET-OMat (108 atoms): 73 s on 16 vCPUs (AMD EPYC).", "r²SCAN relaxation, 4 runs (24 to 108 atoms): 39 to 206 s each on 16 vCPUs (AMD EPYC).", "r²SCAN relaxation, 4 runs (24 atoms): 69 to 970 s each on 60 vCPUs (AMD EPYC).", "search for states of lower symmetry with the learned potential PET-OMat (24 atoms): 22 s on 16 vCPUs (AMD EPYC)."]}